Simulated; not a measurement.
{"formula": "Nd3TaO7", "space_group": "C222_1", "property": "band gap under pressure", "method": {"name": "r²SCAN, from cells of slightly less and more volume with the shape and atoms relaxed, at 0 K", "program": "our DFT code", "known_error": "In our tests of r²SCAN on nine mostly stiff crystals without moments, the gap's dE/d ln V was on average 1.0 eV from the measured one and its dE/dP 7 meV per GPa, though a soft crystal's error per GPa can be many times that; none of those tests used our PAW files with 4f in the core."}, "notes": ["With 4f held in the core, the band edges are those of the other electrons, and the real crystal may have a 4f level between them.", "The slopes leave out spin–orbit coupling, which can change them.", "The remaining notes are on the crystal's structure and ground state.", "Nd is calculated as trivalent, with its 4f electrons held in the core, so their moment and levels are left out. Its PAW file is pslibrary's, regenerated with an added f projector that was set by agreement with VASP.", "The gap in r²SCAN is usually too narrow, but the 4f levels that are left out, above all Pr's and Tb's, can really lie inside a wide gap, and make the real one narrower still.", "With spin–orbit coupling a gap in r²SCAN is usually too narrow, so it needn't be nearer the real one than the gap without.", "The ground state's values with spin–orbit coupling are our DFT code's without it, plus the changes that VASP finds in r²SCAN, since our DFT code can't add it with our PAW files that hold 4f electrons in the core."], "caution": "Some of these results are doubtful; see the notes after them.", "values": {"gap_slope_with_pressure_meV_per_GPa": 3.0, "gap_slope_with_log_volume_eV": -0.4, "least_direct_gap_slope_with_log_volume_eV": null, "hydrostatic_bulk_modulus_GPa": 132}, "structure": {"cell": {"a": 7.766, "b": 10.863, "c": 7.665}, "sites": [["Nd", "4a", -0.0335, 0, 0], ["Nd", "8c", 0.2326, 0.2689, 0.2588], ["Ta", "4a", 0.4985, 0, 0], ["O", "4b", 0, 0.1368, 0.25], ["O", "4b", 0, 0.442, 0.25], ["O", "4b", 0, 0.8704, 0.25], ["O", "8c", 0.1735, 0.3744, 0.5396], ["O", "8c", 0.1988, 0.3796, 0.9778]], "relaxed_in": "r²SCAN", "starting_structure": "a measured one from the Crystallography Open Database"}, "ground_state": {"method": "r²SCAN", "program": "our DFT code", "energy_above_hull_meV_per_atom": 0, "band_gap_eV": 4.07, "band_gap_with_spin_orbit_eV": 3.96, "magnetic_order_without_4f_moments": "none"}, "notes_on_the_results": {"notes": ["With 2% less and more volume (steps of 0.02 in ln V), and the shape and atoms relaxed, the pressure changes by +2.71 and −2.57 GPa, which is a bulk modulus of 132 GPa. Each 1% of volume changes a by 0.60%, b by 0.25% and c by 0.14%.", "The r²SCAN gap changes by +6 meV when squeezed and by −10 meV when stretched, so dE/d ln V is −0.40 eV and dE/dP is 3.0 meV per GPa.", "The least direct gap changes by +43 meV when squeezed and by −52 meV when stretched. Those make no single slope. The squeezed side alone gives a dE/d ln V of −2.13 eV and the stretched side −2.61, and neither counts as a result.", "A slope of under 1 eV in the volume is within the method's error, so even its sign is unsure.", "The remaining notes are on the crystal's structure and ground state.", "The ground state's band edges weren't searched for again with spin–orbit coupling, so its gap with that may be too wide."]}, "run_times": {"this_property": ["Our DFT code, r²SCAN relaxation in a fixed cell, 8 runs (22 atoms, 128 k-points): from 31 s (4 steps) to 42 s (6 steps) on 16 vCPUs (AMD EPYC), summing to 4.9 min.", "Our DFT code, r²SCAN single point with band energies, 3 runs (22 atoms, 36 k-points, bands at 37 k-points): 12 to 14 s each on 16 vCPUs (AMD EPYC), summing to 40 s.", "Together these used 90 vCPU-minutes."]}}